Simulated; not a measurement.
{"series": "Guests making the same hops into vacancies of amorphous Ni₅₅W₄₅, in which only the guest changes", "guest": "K", "host": "amorphous Ni₅₅W₄₅", "what": "One K atom on a site of Ni or W, hopping into a vacancy of that site's element beside it. A real glass needn't diffuse by vacancies, which can close up, above all when it's warm.", "method": "Plane-wave PAW DFT in our DFT code, in neutral cells at the host's own lattice, with a Gaussian smearing of 0.1 eV and no vibrational terms. r²SCAN relaxed the atoms to about 0.025 eV/Å, and ran climbing-image elastic bands to 0.06, at the one k-point (¼, ¼, ¼) and without the program's default test that a top has only one unstable direction. Its energies are single points with a search for lower electronic states, on a shifted 2×2×2 mesh, with a smooth cutoff centred on 510 eV, and are extrapolated to no smearing. PBEsol and RPBE have the same structures, scaled to the host's volume in that functional, with no relaxation or search of their own, so a very low barrier can come out negative. They start from r²SCAN's state, or for a foreign guest from V to Ni afresh, with a moment on it.", "search": "The learned potential PET-MAD-S 1.6 tried 24 random vacancies, each with up to three of its nearest like atoms. 18 stayed open at both ends of a hop with a barrier, and each took its easiest such hop. r²SCAN ran 12 of them for the host's own atom, and these are among those that it confirmed. So they aren't a fair sample of all its sites, and probably favour that atom over a guest. A guest starts from that atom's band. The potential also relaxed three bowed paths for it, and r²SCAN ran the lowest that went another way, if that was about as low. Other neighbours' hops, and the vacancy's way back round the guest, weren't tried.", "definitions": "The substitution energy is that of exchanging a host atom for the guest, with both elements as reservoirs. It and the binding count from any lower state to which the host relaxed once its atom was put back (host_settled_by_eV). A vacancy's formation energy is against its own element too. The binding is positive where the guest makes the vacancy cheaper to form. The barrier is the path's top over its start. The activation over the host's own atom is the guest's barrier, less that atom's on the same hop and less the binding. An element's reference is its crystal, relaxed in each functional: body-centred cubic K; face-centred cubic Ni (μB an atom: 0.7 in r²SCAN, 0.6 in PBEsol, 0.7 in RPBE); body-centred cubic W. A rate is (kT/h) exp(−barrier/kT), with that prefactor assumed, for a guest that is already at the start. It ignores the hop back, and so is no rate of diffusion. Neighbours lie within 0.45 Å of the sum of the two covalent radii. Charges and volumes are Bader's, and are null where the program warned of unstable basins at or beside the guest, and for Be, whose charges proved erratic. Moments are Hirshfeld's, and in a host that is otherwise no magnet a small one on the cell alone may be an artefact. atoms_near lists those within 3.6 Å of the guest, by their x, y and z from it in Å. band is at the one k-point, and gives each image's distance of the guest from its start in Å, and its energy in eV. Of the other bands, an unfinished one was usually stopped as too high, so its top is no saddle, and one to no well ends under 0.05 eV below its top. band's_warnings are the program's own codes. estimated_change_at_a_relaxed_volume_eV comes from the pressures and the bulk modulus, and isn't included in any value.", "lab_check": "This missed its check. In 14 cases in glasses of metals alone, changes between guests in the main method's mean activation over the host's own atom were set against those in measured activation energies of diffusion (Hahn et al., 1987; Dörner and Mehrer, 1991; Sharma et al., 1994; Faupel et al., 2003). They were off by a mean of 0.28 eV, or 99% of their measured size, and 3 of the 6 over 0.3 eV had the right sign. No barrier, binding, substitution energy or vacancy's energy was checked by itself.", "known_errors": "Sites differ, and one guest's barriers in one host scatter by a median 60% of their mean. A missed path leaves a barrier too high. Twice as many bowed paths from another seed moved 48 barriers by a mean of 0.000 eV (0.0% of their mean size). Going from the one k-point to the mesh moved 1309 barriers of voids and vacancies by a mean of 0.05 eV (5% of their mean size), and a 3×3×3 mesh then moved 16 voids' barriers by a mean of 0.02 eV (1% of their mean size). VASP's r²SCAN, on the same structures, differed from 23 barriers by a mean of 0.005 eV (0.5% of their mean size). The test of a top's order left 13 voids' barriers unchanged, 12 of them in metallic glasses. Three more, in trial cells of nitrides, gave no comparison, as the repeat found a lower start. No larger cell was tried.", "the_host": {"cells": "3 periodic cells with no surface, chosen from four or five for a low energy and no strong Bragg peak, though so small a cell can be partly ordered or demixed. Learned potentials quenched them from the melt (NEP89, under 1 GPa, at about 2 and 30 K/ps; PET-MAD-S 1.6 at about 60 K/ps). The learned PET-MAD-S 1.6 annealed each briefly and kept whichever of 520 or more local disturbances, swaps of unlike atoms among them, lowered it, and r²SCAN relaxed it to about zero stress. Such a glass can still settle further, and a deposited film can be more porous, less pure or crystalline.", "atoms_in_a_cell": {"Ni": 55, "W": 45}, "in_r²SCAN_without_spin": {"density_g_cm3": 14.75, "one_cell's_rough_bulk_modulus_GPa": 280, "states_at_the_Fermi_level_per_eV_and_atom": 0.85, "mean_Bader_charges_e": {"Ni": -0.38, "W": 0.46}}}, "over_the_hops": {"on_Ni_sites": {"substitution_energy_eV": {"count": 3, "mean": {"r²SCAN": 6.31, "PBEsol": 6.26, "RPBE": 6.31}, "r²SCAN's_range": [5.68, 6.75], "r²SCAN's_standard_error": 0.32, "methods'_agreement_beyond_0.05_eV": {"on_each_member's_sign": {"agree": 3, "disagree": 0}, "on_each_pair's_order": {"agree": 3, "disagree": 0}}}, "binding_to_the_vacancy_eV": null, "barrier_eV": null, "activation_over_the_host's_own_atom_eV": null}, "on_W_sites": {"substitution_energy_eV": {"count": 1, "mean": {"r²SCAN": 5.05, "PBEsol": 4.99, "RPBE": 5.07}, "methods'_agreement_beyond_0.05_eV": {"on_each_member's_sign": {"agree": 1, "disagree": 0}}}, "binding_to_the_vacancy_eV": null, "barrier_eV": null, "activation_over_the_host's_own_atom_eV": null}}, "hops": [{"hop": 1, "cell": 2, "between_sites_of": "Ni", "no_barrier": "From both sites the guest relaxed to within 1 Å of one place, so it makes no hop between them.", "no_binding": "The guest's places with and without the vacancy are 1.4 Å apart, so the difference between two sites might count as binding.", "doubts": ["At the start, the guest lies over 1 Å from its place in the hop of the host's own atom."], "substitution_energy_eV": {"r²SCAN": 6.51, "PBEsol": 6.5, "RPBE": 6.56}, "barrier_of_the_host's_own_atom_eV": {"r²SCAN": 0.3, "PBEsol": 0.24, "RPBE": 0.23}, "vacancy's_formation_energy_with_no_guest_eV": {"r²SCAN": 2.0, "PBEsol": 2.16, "RPBE": 1.98}, "in_r²SCAN": {"with_no_vacancy": {"distance_from_the_site_Å": 0.8, "neighbours": {"Ni": {"count": 6, "shortest_Å": 2.42, "mean_Å": 2.84}, "W": {"count": 10, "shortest_Å": 2.79, "mean_Å": 3.19}}, "charge_e": 0.5, "volume_Å³": 12.7, "moment_μB": 0.0}, "at_the_start": {"neighbours": {"Ni": {"count": 7, "shortest_Å": 2.57, "mean_Å": 3.02}, "W": {"count": 13, "shortest_Å": 2.9, "mean_Å": 3.43}}, "charge_e": 0.57, "volume_Å³": 13.7, "moment_μB": 0.0, "atoms_near": "Ni 1.24 -2.07 -0.89; Ni -2.39 -0.23 -0.97; Ni 0.25 2.07 2.02; W 2.40 1.41 0.81; W -1.22 -2.58 -0.95; W -1.89 2.25 0.69; W 0.57 2.91 -0.67; W 2.41 -1.41 1.33; Ni 1.46 -0.60 -2.69; Ni -1.85 -1.94 1.79; Ni -1.62 0.72 2.80; W 0.05 -0.98 3.22; W -0.94 -0.87 -3.14; Ni 2.45 1.55 -1.81"}}}, {"hop": 2, "cell": 2, "between_sites_of": "W", "no_barrier": "From both sites the guest relaxed to within 1 Å of one place, so it makes no hop between them.", "no_binding": "The guest's places with and without the vacancy are 1.0 Å apart, so the difference between two sites might count as binding.", "substitution_energy_eV": {"r²SCAN": 5.05, "PBEsol": 4.99, "RPBE": 5.07}, "barrier_of_the_host's_own_atom_eV": {"r²SCAN": 0.96, "PBEsol": 0.93, "RPBE": 0.91}, "vacancy's_formation_energy_with_no_guest_eV": {"r²SCAN": 1.84, "PBEsol": 1.93, "RPBE": 1.64}, "in_r²SCAN": {"with_no_vacancy": {"distance_from_the_site_Å": 0.2, "neighbours": {"Ni": {"count": 7, "shortest_Å": 2.68, "mean_Å": 3.01}, "W": {"count": 9, "shortest_Å": 2.75, "mean_Å": 3.13}}, "charge_e": 0.53, "volume_Å³": 13.3, "moment_μB": 0.0}, "at_the_start": {"neighbours": {"Ni": {"count": 9, "shortest_Å": 2.63, "mean_Å": 3.23}, "W": {"count": 9, "shortest_Å": 3.05, "mean_Å": 3.43}}, "charge_e": 0.61, "volume_Å³": 15.0, "moment_μB": 0.0, "atoms_near": "Ni 1.36 2.25 0.12; Ni 1.10 1.03 -2.33; Ni -1.21 -2.63 -0.11; Ni -1.32 0.24 -2.65; W -2.89 -0.77 -0.59; W -2.17 -0.93 2.02; W 3.09 0.30 0.23; W 0.43 0.54 3.10; W 0.65 -2.58 -1.98; Ni 2.03 -1.88 1.97; Ni 2.74 -1.00 -1.91; W -0.60 2.71 -2.18; W -0.17 -2.54 2.50; Ni -1.77 1.50 2.72; Ni -2.94 1.58 -1.32"}}}, {"hop": 3, "cell": 3, "between_sites_of": "Ni", "no_barrier": "From both sites the guest relaxed to within 1 Å of one place, so it makes no hop between them.", "no_binding": "The guest's places with and without the vacancy are 1.1 Å apart, so the difference between two sites might count as binding.", "doubts": ["Some of these results are doubtful; see the notes after them."], "substitution_energy_eV": {"r²SCAN": 5.68, "PBEsol": 5.59, "RPBE": 5.63}, "barrier_of_the_host's_own_atom_eV": {"r²SCAN": 1.86, "PBEsol": 1.93, "RPBE": 1.76}, "vacancy's_formation_energy_with_no_guest_eV": {"r²SCAN": 0.44, "PBEsol": 0.55, "RPBE": 0.38}, "host_settled_by_eV": {"r²SCAN": 0.03}, "in_r²SCAN": {"with_no_vacancy": {"distance_from_the_site_Å": 0.5, "neighbours": {"Ni": {"count": 9, "shortest_Å": 2.37, "mean_Å": 2.82}, "W": {"count": 7, "shortest_Å": 2.83, "mean_Å": 3.16}}, "charge_e": 0.49, "volume_Å³": 12.3, "moment_μB": 0.0}, "at_the_start": {"neighbours": {"Ni": {"count": 9, "shortest_Å": 2.53, "mean_Å": 3.05}, "W": {"count": 9, "shortest_Å": 2.68, "mean_Å": 3.23}}, "charge_e": 0.51, "volume_Å³": 13.1, "moment_μB": 0.0, "atoms_near": "Ni 1.90 0.40 -1.62; W 1.06 1.80 1.68; Ni 0.54 -1.64 -2.06; W -0.11 -2.78 0.23; W -1.22 -1.30 2.29; Ni -0.36 0.59 -2.87; Ni -1.13 2.76 0.42; W 0.18 2.56 -1.61; Ni -1.20 1.32 2.46; Ni -2.49 0.67 -1.70; Ni 2.52 -1.88 0.13; W -2.97 0.79 0.94; W -2.86 -1.52 -0.12; Ni 0.75 -0.01 3.28"}}, "notes_on_the_results": {"doubts": ["At the start, a host atom lies over 1 Å from its place in the hop of the host's own atom."]}}, {"hop": 4, "cell": 3, "between_sites_of": "Ni", "no_barrier": "From both sites the guest relaxed to within 1 Å of one place, so it makes no hop between them.", "no_binding": "The guest's places with and without the vacancy are 1.7 Å apart, so the difference between two sites might count as binding.", "doubts": ["At the start, the guest lies over 1 Å from its place in the hop of the host's own atom."], "substitution_energy_eV": {"r²SCAN": 6.75, "PBEsol": 6.69, "RPBE": 6.75}, "barrier_of_the_host's_own_atom_eV": {"r²SCAN": 0.22, "PBEsol": 0.19, "RPBE": 0.18}, "vacancy's_formation_energy_with_no_guest_eV": {"r²SCAN": 1.72, "PBEsol": 1.87, "RPBE": 1.65}, "in_r²SCAN": {"with_no_vacancy": {"distance_from_the_site_Å": 0.3, "neighbours": {"Ni": {"count": 9, "shortest_Å": 2.36, "mean_Å": 2.86}, "W": {"count": 6, "shortest_Å": 2.59, "mean_Å": 3.0}}, "charge_e": 0.41, "volume_Å³": 11.8, "moment_μB": 0.0}, "at_the_start": {"neighbours": {"Ni": {"count": 7, "shortest_Å": 2.31, "mean_Å": 2.98}, "W": {"count": 10, "shortest_Å": 2.64, "mean_Å": 3.25}}, "charge_e": 0.46, "volume_Å³": 12.7, "moment_μB": 0.0, "atoms_near": "Ni -0.70 2.18 0.32; Ni 0.06 -2.08 -1.49; Ni 0.67 -2.37 0.94; W -0.65 -0.30 2.55; W -1.28 0.23 -2.41; Ni -2.87 1.04 -0.25; W 2.63 -1.52 -0.53; W 1.96 2.33 -0.64; W 1.43 1.62 2.24; W 1.55 -0.40 -2.67; Ni 2.11 -0.98 2.11; W -1.64 -2.73 0.62; Ni -3.09 -0.60 1.69; Ni 3.38 0.66 1.01"}}}], "run_times": ["r²SCAN relaxations and elastic bands in our DFT code, for a hop into a vacancy, 4 runs (99 atoms): 25 to 39 s each on one H200.", "searches for lower electronic states, and single points in r²SCAN, PBEsol and RPBE, in our DFT code, 6 runs (99 to 100 atoms): 46 to 142 s each on one H200.", "a search for paths on the learned potential PET-MAD-S 1.6, 4 runs (99 atoms): 35 to 47 s each on 4 vCPUs (AMD EPYC).", "r²SCAN relaxations and elastic bands in our DFT code, for a hop into a vacancy, 4 runs (99 atoms): 16 to 19 s each on one H100.", "searches for lower electronic states, and single points in r²SCAN, PBEsol and RPBE, in our DFT code, 10 runs (99 to 100 atoms): 40 to 54 s each on one H100.", "r²SCAN relaxations in our DFT code, of a guest on the host's site, 4 runs (100 atoms): 181 to 404 s each on 8 vCPUs (AMD EPYC 9755).", "r²SCAN relaxation of an element's crystal in our DFT code, 3 runs (1 atoms): 7 to 9 s each on 8 vCPUs (AMD EPYC).", "PBEsol relaxation of an element's crystal in our DFT code, 3 runs (1 atoms): 7 s each on 8 vCPUs (AMD EPYC).", "RPBE relaxation of an element's crystal in our DFT code, 3 runs (1 atoms): 8 s each on 8 vCPUs (AMD EPYC)."]}